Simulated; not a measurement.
{"formula": "Ti6In2Ge", "space_group": "P-62m", "property": "orbital make-up of the electronic states", "method": {"name": "r²SCAN, with Löwdin's projections of the states", "program": "our DFT code", "known_error": "In our tests on 61 crystals, our DFT code and VASP agreed within 0.05 eV on a centre and 1 point on a share nine times in ten, but another choice of orbitals often changes a share by 10 to 60% of itself, and typically moves a centre by 0.1 eV, or by 0.3 for an early metal's d and 0.7 for a metal's p."}, "notes": ["Our DFT code projects the states on free atoms' orbitals, made orthogonal by Löwdin's method, and our own script averages over energy, so counts and shares are approximate.", "A shell's centre is the mean energy of the middle 80% of its filled states, over all its element's atoms, and its marks are the means around their 10% and 90% points. Its count includes its share of the bonds, so a formally empty shell has one too.", "Energies are from the Fermi level, and states are counted down to −17 eV. A shell may have gaps between its marks, so its centre is a mean and needn't be a level. Weight in a distant band can pull a mark far out, and the centre too.", "Densities of states are of both spins, and are converged to about 5%, except beside narrow peaks and in dips. Those at the Fermi level are averaged over about 0.1 eV, so beside a steep edge they take in its tail.", "The rest of the states lies in shells that aren't named, such as most elements' outer s, or in no orbital, as between the atoms. Most metals' empty p shells aren't projected on, so their neighbours' counts and shares take in part of that weight.", "These states are calculated without spin–orbit coupling, which would split In 5p.", "The remaining notes are on the crystal's structure and ground state.", "r²SCAN can give a metal moments that are too large, or that the real one lacks, and can choose the wrong order."], "caution": "The crystal's structure or ground state is in some doubt; see the notes after the results.", "structure": {"cell": {"a": 7.536, "c": 3.349}, "sites": [["Ti", "3f", 0.2566, 0, 0], ["Ti", "3g", 0.6313, 0, 0.5], ["In", "2c", "1/3", "2/3", 0], ["Ge", "1b", 0, 0, 0.5]], "relaxed_in": "r²SCAN", "starting_structure": "a calculated one from the Alexandria database"}, "values": {"filled_shells": {"Ti 3d": {"electrons_per_atom": 2.9, "centre_eV": -1.29, "lower_mark_eV": -3.7, "upper_mark_eV": -0.4}, "In 5s": {"electrons_per_atom": 1.2, "centre_eV": -6.07, "lower_mark_eV": -7.6, "upper_mark_eV": -3.0}, "In 5p": {"electrons_per_atom": 2.7, "centre_eV": -2.33, "lower_mark_eV": -5.1, "upper_mark_eV": -1.0}, "Ge 4s": {"electrons_per_atom": 1.4, "centre_eV": -9.34, "lower_mark_eV": -10.2, "upper_mark_eV": -6.7}, "Ge 4p": {"electrons_per_atom": 3.3, "centre_eV": -3.21, "lower_mark_eV": -4.6, "upper_mark_eV": -1.4}}, "states_at_the_fermi_level_per_eV_per_atom": 0.69, "mean_states_per_eV_per_atom_in_ranges_from_the_fermi_level": {"−1.5 to 0 eV": 1.06, "−0.3 to 0 eV": 0.54, "0 to 0.3 eV": 0.78, "0 to 1.5 eV": 0.98}, "shares_at_the_fermi_level_percent": {"Ti 3d": 87, "In 5p": 6, "Ge 4p": 1, "In 5s": 1, "the rest": 5}, "states_at_the_fermi_level_per_eV_per_atom_of_its_element": {"Ti 3d": 0.91, "In 5s": 0.019, "In 5p": 0.18, "Ge 4s": 0.003, "Ge 4p": 0.056}}, "ground_state": {"method": "r²SCAN", "program": "our DFT code", "energy_above_hull_meV_per_atom": 53, "magnetic_order": "antiferromagnetic"}, "notes_on_the_results": {"notes": ["Within 1.5 eV of the Fermi level the density of states, per eV and atom and averaged over about 0.1 eV, is highest (1.74) at −0.80 eV. It stays above half of that from −1.48 to −0.48 eV. Within 1.5 eV of the Fermi level it is lowest (0.50) at −0.25 eV.", "The remaining notes are on the crystal's structure and ground state.", "In its magnetic order, a distortion strains the crystal by up to 0.4% and shifts atoms by up to 0.03 Å, which is averaged out in the structure that is given."]}, "run_times": {"this_property": ["Our DFT code, r²SCAN single point with density of states (18 atoms, 6×6×6 k-mesh, 10×10×10 k-mesh for the density of states, spin-polarised): 9.4 min on 16 vCPUs (AMD EPYC)."]}}